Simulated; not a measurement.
{"series": "ZrO2 with n Al on cation sites and n Cl on anion sites, in a cell of 32 formula units, stress-free", "what_changes": "the number n", "about": "These values are gathered from the members' own records, and the series may have further members that aren't given here. A pair of members is compared in the methods that have both. The methods disagree on it if two put it in opposite orders, each by more than any stated margin, and it's otherwise too close to tell if one is within that margin. Signs are counted likewise. A percentage is null where the mean size is within the margin. Agreement between methods doesn't show that they're right.", "quantities": [{"quantity": "the monoclinic (P2₁/c) phase's energy over the polar phase's, in meV per formula unit", "methods_and_checks": ["DFT, from structures that the learned potential PET-MAD proposed. Each semilocal functional has its own relaxations, and any other method is a single point on those of r²SCAN+rVV10. The nearest checks against measurements follow, for r²SCAN+rVV10. The tetragonal phase's energy over the monoclinic's at 0 K, against the heats of that change in hot HfO2 and ZrO2: 28% too high on 2 values (mark 30%); the change is 98% off. This missed our marks. Whether the dopants with which one lab found a high remanent polarisation (Y, La, Sr, Ba, Nd, Sm and Er) favour polar over monoclinic HfO2, at 6.25%, more than those with a low one (Al, Ga, In, Mg, Co and Ni): 42 of 42 pairs go the right way. This met our marks. The order within either group wasn't tested. Which way HfO2's phases move with more Y, Sr, Ba, Mg or Ce, against experiment: 5 of 6 go the right way. This met our marks. The wrong one is Mg's."], "members": [{"member": "n = 0 (Zr32O64)", "r²SCAN+rVV10": -34.2, "r²SCAN": -50.4, "PBEsol": -52.7, "LDA": -39.5, "HSE06": -62.7, "RPA@r²SCAN": -39.3}, {"member": "n = 1 (Zr31AlO63Cl)", "r²SCAN+rVV10": -31.2, "r²SCAN": -47.0, "PBEsol": -49.7, "LDA": -37.4, "HSE06": -59.4}, {"member": "n = 2 (Zr30Al2O62Cl2)", "r²SCAN+rVV10": -29.4, "r²SCAN": -43.0, "PBEsol": -45.7, "LDA": -35.0, "HSE06": -56.1}], "agreement": {"margin": 2.0, "all methods": {"on_each_member's_sign": {"agree": 3, "disagree": 0}, "on_each_pair's_order": {"agree": 2, "disagree": 0, "too_close_to_tell": 1}}, "r²SCAN against r²SCAN+rVV10": {"on_each_member's_sign": {"agree": 3, "disagree": 0}, "on_each_pair's_order": {"agree": 2, "disagree": 0, "too_close_to_tell": 1}, "mean_difference": -15.2, "mean_absolute_difference_as_percent_of_the_mean_size": 48.1, "mean_absolute_difference_in_changes_between_members_as_percent_of_their_mean_size": 54.2}, "PBEsol against r²SCAN+rVV10": {"on_each_member's_sign": {"agree": 3, "disagree": 0}, "on_each_pair's_order": {"agree": 2, "disagree": 0, "too_close_to_tell": 1}, "mean_difference": -17.8, "mean_absolute_difference_as_percent_of_the_mean_size": 56.2, "mean_absolute_difference_in_changes_between_members_as_percent_of_their_mean_size": 45.8}, "LDA against r²SCAN+rVV10": {"on_each_member's_sign": {"agree": 3, "disagree": 0}, "on_each_pair's_order": {"agree": 2, "disagree": 0, "too_close_to_tell": 1}, "mean_difference": -5.7, "mean_absolute_difference_as_percent_of_the_mean_size": 18.0, "mean_absolute_difference_in_changes_between_members_as_percent_of_their_mean_size": 18.8}, "HSE06 against r²SCAN+rVV10": {"on_each_member's_sign": {"agree": 3, "disagree": 0}, "on_each_pair's_order": {"agree": 2, "disagree": 0, "too_close_to_tell": 1}, "mean_difference": -27.8, "mean_absolute_difference_as_percent_of_the_mean_size": 88.0, "mean_absolute_difference_in_changes_between_members_as_percent_of_their_mean_size": 37.5}}}, {"quantity": "the tetragonal (P4₂/nmc) phase's energy over the polar phase's, in meV per formula unit", "methods_and_checks": ["DFT, from structures that the learned potential PET-MAD proposed. Each semilocal functional has its own relaxations, and any other method is a single point on those of r²SCAN+rVV10. The nearest checks against measurements follow, for r²SCAN+rVV10. The tetragonal phase's energy over the monoclinic's at 0 K, against the heats of that change in hot HfO2 and ZrO2: 28% too high on 2 values (mark 30%); the change is 98% off. This missed our marks. Whether the dopants with which one lab found a high remanent polarisation (Y, La, Sr, Ba, Nd, Sm and Er) favour polar over monoclinic HfO2, at 6.25%, more than those with a low one (Al, Ga, In, Mg, Co and Ni): 42 of 42 pairs go the right way. This met our marks. The order within either group wasn't tested. Which way HfO2's phases move with more Y, Sr, Ba, Mg or Ce, against experiment: 5 of 6 go the right way. This met our marks. The wrong one is Mg's."], "members": [{"member": "n = 0 (Zr32O64)", "r²SCAN+rVV10": 26.8, "r²SCAN": 30.4, "PBEsol": 26.0, "LDA": 10.1, "HSE06": 31.7, "RPA@r²SCAN": 24.3}, {"member": "n = 1 (Zr31AlO63Cl)", "r²SCAN+rVV10": 19.0, "r²SCAN": 22.2, "PBEsol": 19.6, "LDA": 4.3, "HSE06": 24.4}, {"member": "n = 2 (Zr30Al2O62Cl2)", "r²SCAN+rVV10": 1.9, "r²SCAN": 5.2, "PBEsol": 4.3, "LDA": -9.5, "HSE06": 7.9}], "agreement": {"margin": 2.0, "all methods": {"on_each_member's_sign": {"agree": 2, "disagree": 1}, "on_each_pair's_order": {"agree": 3, "disagree": 0}}, "r²SCAN against r²SCAN+rVV10": {"on_each_member's_sign": {"agree": 2, "disagree": 0, "too_close_to_tell": 1}, "on_each_pair's_order": {"agree": 3, "disagree": 0}, "mean_difference": 3.37, "mean_absolute_difference_as_percent_of_the_mean_size": 21.2, "mean_absolute_difference_in_changes_between_members_as_percent_of_their_mean_size": 1.6}, "PBEsol against r²SCAN+rVV10": {"on_each_member's_sign": {"agree": 2, "disagree": 0, "too_close_to_tell": 1}, "on_each_pair's_order": {"agree": 3, "disagree": 0}, "mean_difference": 0.733, "mean_absolute_difference_as_percent_of_the_mean_size": 8.0, "mean_absolute_difference_in_changes_between_members_as_percent_of_their_mean_size": 12.9}, "LDA against r²SCAN+rVV10": {"on_each_member's_sign": {"agree": 2, "disagree": 0, "too_close_to_tell": 1}, "on_each_pair's_order": {"agree": 3, "disagree": 0}, "mean_difference": -14.3, "mean_absolute_difference_as_percent_of_the_mean_size": 89.7, "mean_absolute_difference_in_changes_between_members_as_percent_of_their_mean_size": 21.3}, "HSE06 against r²SCAN+rVV10": {"on_each_member's_sign": {"agree": 2, "disagree": 0, "too_close_to_tell": 1}, "on_each_pair's_order": {"agree": 3, "disagree": 0}, "mean_difference": 5.43, "mean_absolute_difference_as_percent_of_the_mean_size": 34.2, "mean_absolute_difference_in_changes_between_members_as_percent_of_their_mean_size": 4.4}}}, {"quantity": "the polar phase's gap, in eV", "methods_and_checks": ["DFT, from structures that the learned potential PET-MAD proposed. Each semilocal functional has its own relaxations, and any other method is a single point on those of r²SCAN+rVV10. The gap counts a defect's level. The nearest checks against measurements follow. The HSE06 gap, against a film of Hf0.5Zr0.5O2: 6% too high on 1 value (mark 10%). This met our marks."], "members": [{"member": "n = 0 (Zr32O64)", "r²SCAN+rVV10": 4.4, "r²SCAN": 4.4, "PBEsol": 3.87, "LDA": 3.9, "HSE06": 5.52, "G₀W₀@r²SCAN": 5.76}, {"member": "n = 1 (Zr31AlO63Cl)", "r²SCAN+rVV10": 4.37, "r²SCAN": 4.38, "PBEsol": 3.84, "LDA": 3.84, "HSE06": 5.47}, {"member": "n = 2 (Zr30Al2O62Cl2)", "r²SCAN+rVV10": 4.31, "r²SCAN": 4.33, "PBEsol": 3.79, "LDA": 3.78, "HSE06": 5.41}], "agreement": {"margin": 0.03, "all methods": {"on_each_member's_sign": {"agree": 3, "disagree": 0}, "on_each_pair's_order": {"agree": 2, "disagree": 0, "too_close_to_tell": 1}}, "r²SCAN against r²SCAN+rVV10": {"on_each_member's_sign": {"agree": 3, "disagree": 0}, "on_each_pair's_order": {"agree": 2, "disagree": 0, "too_close_to_tell": 1}, "mean_difference": 0.01, "mean_absolute_difference_as_percent_of_the_mean_size": 0.2, "mean_absolute_difference_in_changes_between_members_as_percent_of_their_mean_size": 22.2}, "PBEsol against r²SCAN+rVV10": {"on_each_member's_sign": {"agree": 3, "disagree": 0}, "on_each_pair's_order": {"agree": 2, "disagree": 0, "too_close_to_tell": 1}, "mean_difference": -0.527, "mean_absolute_difference_as_percent_of_the_mean_size": 12.1, "mean_absolute_difference_in_changes_between_members_as_percent_of_their_mean_size": 11.1}, "LDA against r²SCAN+rVV10": {"on_each_member's_sign": {"agree": 3, "disagree": 0}, "on_each_pair's_order": {"agree": 2, "disagree": 0, "too_close_to_tell": 1}, "mean_difference": -0.52, "mean_absolute_difference_as_percent_of_the_mean_size": 11.9, "mean_absolute_difference_in_changes_between_members_as_percent_of_their_mean_size": 33.3}, "HSE06 against r²SCAN+rVV10": {"on_each_member's_sign": {"agree": 3, "disagree": 0}, "on_each_pair's_order": {"agree": 2, "disagree": 0, "too_close_to_tell": 1}, "mean_difference": 1.11, "mean_absolute_difference_as_percent_of_the_mean_size": 25.4, "mean_absolute_difference_in_changes_between_members_as_percent_of_their_mean_size": 22.2}}}, {"quantity": "the barrier to uniform reversal by the tetragonal structure, in meV per formula unit", "methods_and_checks": ["DFT, from structures that the learned potential PET-MAD proposed. Each semilocal functional has its own relaxations, and any other method is a single point on those of r²SCAN+rVV10. A barrier is its top over the starting state, so it leaves out the larger climb from any lower structure on the way. Barriers have no measured values. The nearest checks against measurements follow, for r²SCAN+rVV10. The steepest slope of a uniform reversal's energy against its polarisation, on the route where it's least, against the coercive fields along c of (111) HfO2 films with Ce, Y or Zr: 7.7 times as large on 5 values (mark 50%). This missed our marks. Films switch by nuclei and moving walls."], "members": [{"member": "n = 0 (Zr32O64)", "r²SCAN+rVV10": 42.2, "r²SCAN": 40.8, "PBEsol": 41.5, "LDA": 39.0, "HSE06": 41.1, "RPA@r²SCAN": 45.6}, {"member": "n = 1 (Zr31AlO63Cl)", "r²SCAN+rVV10": 34.9, "r²SCAN": 33.0, "PBEsol": 34.9, "LDA": 33.2, "HSE06": 33.6}, {"member": "n = 2 (Zr30Al2O62Cl2)", "note": "No value, as the reversed state relaxed to a structure nearer to the tetragonal phase."}], "agreement": {"margin": 2.0, "all methods": {"on_each_member's_sign": {"agree": 2, "disagree": 0}, "on_each_pair's_order": {"agree": 1, "disagree": 0}}, "r²SCAN against r²SCAN+rVV10": {"on_each_member's_sign": {"agree": 2, "disagree": 0}, "on_each_pair's_order": {"agree": 1, "disagree": 0}, "mean_difference": -1.65, "mean_absolute_difference_as_percent_of_the_mean_size": 4.3, "mean_absolute_difference_in_changes_between_members_as_percent_of_their_mean_size": 6.8}, "PBEsol against r²SCAN+rVV10": {"on_each_member's_sign": {"agree": 2, "disagree": 0}, "on_each_pair's_order": {"agree": 1, "disagree": 0}, "mean_difference": -0.35, "mean_absolute_difference_as_percent_of_the_mean_size": 0.9, "mean_absolute_difference_in_changes_between_members_as_percent_of_their_mean_size": 9.6}, "LDA against r²SCAN+rVV10": {"on_each_member's_sign": {"agree": 2, "disagree": 0}, "on_each_pair's_order": {"agree": 1, "disagree": 0}, "mean_difference": -2.45, "mean_absolute_difference_as_percent_of_the_mean_size": 6.4, "mean_absolute_difference_in_changes_between_members_as_percent_of_their_mean_size": 20.5}, "HSE06 against r²SCAN+rVV10": {"on_each_member's_sign": {"agree": 2, "disagree": 0}, "on_each_pair's_order": {"agree": 1, "disagree": 0}, "mean_difference": -1.2, "mean_absolute_difference_as_percent_of_the_mean_size": 3.1, "mean_absolute_difference_in_changes_between_members_as_percent_of_their_mean_size": 2.7}}}, {"quantity": "the barrier to uniform reversal across the cation planes, in meV per formula unit", "methods_and_checks": ["DFT, from structures that the learned potential PET-MAD proposed. Each semilocal functional has its own relaxations, and any other method is a single point on those of r²SCAN+rVV10. A barrier is its top over the starting state, so it leaves out the larger climb from any lower structure on the way. Barriers have no measured values. The nearest checks against measurements follow, for r²SCAN+rVV10. The steepest slope of a uniform reversal's energy against its polarisation, on the route where it's least, against the coercive fields along c of (111) HfO2 films with Ce, Y or Zr: 7.7 times as large on 5 values (mark 50%). This missed our marks. Films switch by nuclei and moving walls."], "members": [{"member": "n = 0 (Zr32O64)", "r²SCAN+rVV10": 129.1, "r²SCAN": 142.4, "PBEsol": 134.8, "LDA": 130.7, "HSE06": 163.8, "RPA@r²SCAN": 144.0}, {"member": "n = 1 (Zr31AlO63Cl)", "r²SCAN+rVV10": 125.2, "r²SCAN": 140.1, "PBEsol": 129.2, "LDA": 123.2, "HSE06": 160.5}, {"member": "n = 2 (Zr30Al2O62Cl2)", "r²SCAN+rVV10": 119.6, "r²SCAN": 136.7, "PBEsol": 123.2, "LDA": 114.4, "HSE06": 153.8}], "agreement": {"margin": 2.0, "all methods": {"on_each_member's_sign": {"agree": 3, "disagree": 0}, "on_each_pair's_order": {"agree": 3, "disagree": 0}}, "r²SCAN against r²SCAN+rVV10": {"on_each_member's_sign": {"agree": 3, "disagree": 0}, "on_each_pair's_order": {"agree": 3, "disagree": 0}, "mean_difference": 15.1, "mean_absolute_difference_as_percent_of_the_mean_size": 12.1, "mean_absolute_difference_in_changes_between_members_as_percent_of_their_mean_size": 40.0}, "PBEsol against r²SCAN+rVV10": {"on_each_member's_sign": {"agree": 3, "disagree": 0}, "on_each_pair's_order": {"agree": 3, "disagree": 0}, "mean_difference": 4.43, "mean_absolute_difference_as_percent_of_the_mean_size": 3.6, "mean_absolute_difference_in_changes_between_members_as_percent_of_their_mean_size": 22.1}, "LDA against r²SCAN+rVV10": {"on_each_member's_sign": {"agree": 3, "disagree": 0}, "on_each_pair's_order": {"agree": 3, "disagree": 0}, "mean_difference": -1.87, "mean_absolute_difference_as_percent_of_the_mean_size": 2.4, "mean_absolute_difference_in_changes_between_members_as_percent_of_their_mean_size": 71.6}, "HSE06 against r²SCAN+rVV10": {"on_each_member's_sign": {"agree": 3, "disagree": 0}, "on_each_pair's_order": {"agree": 3, "disagree": 0}, "mean_difference": 34.7, "mean_absolute_difference_as_percent_of_the_mean_size": 27.9, "mean_absolute_difference_in_changes_between_members_as_percent_of_their_mean_size": 11.6}}}, {"quantity": "the barrier on the lowest free path found, in meV per formula unit", "methods_and_checks": ["DFT, from structures that the learned potential PET-MAD proposed. Each semilocal functional has its own relaxations, and any other method is a single point on those of r²SCAN+rVV10. A barrier is its top over the starting state, so it leaves out the larger climb from any lower structure on the way. On a free path the rows of atoms needn't reverse in step, so its barrier depends on the cell's size. The main method is r²SCAN+rVV10. The other methods have only the saddle that is highest in the main one. Barriers have no measured values. The nearest checks against measurements follow, for r²SCAN+rVV10. The steepest slope of a uniform reversal's energy against its polarisation, on the route where it's least, against the coercive fields along c of (111) HfO2 films with Ce, Y or Zr: 7.7 times as large on 5 values (mark 50%). This missed our marks. Films switch by nuclei and moving walls."], "members": [{"member": "n = 0 (Zr32O64)", "note": "Its rows are in step at its top.", "r²SCAN+rVV10": 42.2, "r²SCAN": 40.8, "PBEsol": 41.6, "LDA": 38.3, "HSE06": 40.9}, {"member": "n = 1 (Zr31AlO63Cl)", "r²SCAN+rVV10": 34.0, "r²SCAN": 32.1, "PBEsol": 33.8, "LDA": 32.5, "HSE06": 32.1}, {"member": "n = 2 (Zr30Al2O62Cl2)", "note": "Not every route had a reversed state to search towards.", "r²SCAN+rVV10": 52.4, "r²SCAN": 61.5, "PBEsol": 50.6, "LDA": 46.2, "HSE06": 70.3}], "agreement": {"margin": 2.0, "all methods": {"on_each_member's_sign": {"agree": 3, "disagree": 0}, "on_each_pair's_order": {"agree": 3, "disagree": 0}}, "r²SCAN against r²SCAN+rVV10": {"on_each_member's_sign": {"agree": 3, "disagree": 0}, "on_each_pair's_order": {"agree": 3, "disagree": 0}, "mean_difference": 1.93, "mean_absolute_difference_as_percent_of_the_mean_size": 9.6, "mean_absolute_difference_in_changes_between_members_as_percent_of_their_mean_size": 59.8}, "PBEsol against r²SCAN+rVV10": {"on_each_member's_sign": {"agree": 3, "disagree": 0}, "on_each_pair's_order": {"agree": 3, "disagree": 0}, "mean_difference": -0.867, "mean_absolute_difference_as_percent_of_the_mean_size": 2.0, "mean_absolute_difference_in_changes_between_members_as_percent_of_their_mean_size": 8.7}, "LDA against r²SCAN+rVV10": {"on_each_member's_sign": {"agree": 3, "disagree": 0}, "on_each_pair's_order": {"agree": 3, "disagree": 0}, "mean_difference": -3.87, "mean_absolute_difference_as_percent_of_the_mean_size": 9.0, "mean_absolute_difference_in_changes_between_members_as_percent_of_their_mean_size": 25.5}, "HSE06 against r²SCAN+rVV10": {"on_each_member's_sign": {"agree": 3, "disagree": 0}, "on_each_pair's_order": {"agree": 3, "disagree": 0}, "mean_difference": 4.9, "mean_absolute_difference_as_percent_of_the_mean_size": 16.4, "mean_absolute_difference_in_changes_between_members_as_percent_of_their_mean_size": 107.6}}}, {"quantity": "the polarisation that reverses by the tetragonal structure, in μC/cm²", "methods_and_checks": ["DFT, from structures that the learned potential PET-MAD proposed. Each semilocal functional has its own relaxations, and any other method is a single point on those of r²SCAN+rVV10. The nearest checks against measurements follow, for r²SCAN+rVV10. The polarisation by the tetragonal route, against spontaneous ones inferred from Y-doped HfO2 films: 12% off on 3 values (mark 20%). This met our marks. That polarisation, against √3 times the remanent one of (111) HfO2 films with Ce, Y or Zr: 2.1 times as large on 5 values (mark 20%); the changes are 46% off; 2 of 2 go the right way. This missed our marks. A remanent value counts only the part of a film that is polar and switches."], "members": [{"member": "n = 0 (Zr32O64)", "r²SCAN+rVV10": 53.7, "r²SCAN": 51.7, "PBEsol": 54.5, "LDA": 56.4}, {"member": "n = 1 (Zr31AlO63Cl)", "r²SCAN+rVV10": 45.1, "r²SCAN": 42.7, "PBEsol": 46.2, "LDA": 48.4}, {"member": "n = 2 (Zr30Al2O62Cl2)", "note": "No value, as the reversed state relaxed to a structure nearer to the tetragonal phase."}], "agreement": {"margin": 0.3, "all methods": {"on_each_member's_sign": {"agree": 2, "disagree": 0}, "on_each_pair's_order": {"agree": 1, "disagree": 0}}, "r²SCAN against r²SCAN+rVV10": {"on_each_member's_sign": {"agree": 2, "disagree": 0}, "on_each_pair's_order": {"agree": 1, "disagree": 0}, "mean_difference": -2.2, "mean_absolute_difference_as_percent_of_the_mean_size": 4.5, "mean_absolute_difference_in_changes_between_members_as_percent_of_their_mean_size": 4.7}, "PBEsol against r²SCAN+rVV10": {"on_each_member's_sign": {"agree": 2, "disagree": 0}, "on_each_pair's_order": {"agree": 1, "disagree": 0}, "mean_difference": 0.95, "mean_absolute_difference_as_percent_of_the_mean_size": 1.9, "mean_absolute_difference_in_changes_between_members_as_percent_of_their_mean_size": 3.5}, "LDA against r²SCAN+rVV10": {"on_each_member's_sign": {"agree": 2, "disagree": 0}, "on_each_pair's_order": {"agree": 1, "disagree": 0}, "mean_difference": 3.0, "mean_absolute_difference_as_percent_of_the_mean_size": 6.1, "mean_absolute_difference_in_changes_between_members_as_percent_of_their_mean_size": 7.0}}}, {"quantity": "the polarisation that reverses across the cation planes, in μC/cm²", "methods_and_checks": ["DFT, from structures that the learned potential PET-MAD proposed. Each semilocal functional has its own relaxations, and any other method is a single point on those of r²SCAN+rVV10. The nearest checks against measurements follow, for r²SCAN+rVV10. The polarisation by the tetragonal route, against spontaneous ones inferred from Y-doped HfO2 films: 12% off on 3 values (mark 20%). This met our marks. That polarisation, against √3 times the remanent one of (111) HfO2 films with Ce, Y or Zr: 2.1 times as large on 5 values (mark 20%); the changes are 46% off; 2 of 2 go the right way. This missed our marks. A remanent value counts only the part of a film that is polar and switches."], "members": [{"member": "n = 0 (Zr32O64)", "r²SCAN+rVV10": 66.5, "r²SCAN": 67.8, "PBEsol": 66.2, "LDA": 66.1}, {"member": "n = 1 (Zr31AlO63Cl)", "r²SCAN+rVV10": 69.6, "r²SCAN": 71.4, "PBEsol": 69.2, "LDA": 68.6}, {"member": "n = 2 (Zr30Al2O62Cl2)", "r²SCAN+rVV10": 73.7, "r²SCAN": 76.2, "PBEsol": 73.0, "LDA": 71.7}], "agreement": {"margin": 0.3, "all methods": {"on_each_member's_sign": {"agree": 3, "disagree": 0}, "on_each_pair's_order": {"agree": 3, "disagree": 0}}, "r²SCAN against r²SCAN+rVV10": {"on_each_member's_sign": {"agree": 3, "disagree": 0}, "on_each_pair's_order": {"agree": 3, "disagree": 0}, "mean_difference": 1.87, "mean_absolute_difference_as_percent_of_the_mean_size": 2.7, "mean_absolute_difference_in_changes_between_members_as_percent_of_their_mean_size": 16.7}, "PBEsol against r²SCAN+rVV10": {"on_each_member's_sign": {"agree": 3, "disagree": 0}, "on_each_pair's_order": {"agree": 3, "disagree": 0}, "mean_difference": -0.467, "mean_absolute_difference_as_percent_of_the_mean_size": 0.7, "mean_absolute_difference_in_changes_between_members_as_percent_of_their_mean_size": 5.6}, "LDA against r²SCAN+rVV10": {"on_each_member's_sign": {"agree": 3, "disagree": 0}, "on_each_pair's_order": {"agree": 3, "disagree": 0}, "mean_difference": -1.13, "mean_absolute_difference_as_percent_of_the_mean_size": 1.6, "mean_absolute_difference_in_changes_between_members_as_percent_of_their_mean_size": 22.2}}}]}